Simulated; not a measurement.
{"film": "amorphous In–Ga–Zn oxide (In:Ga:Zn = 10:1:1)", "defect": "an oxygen vacancy", "method": "Plane-wave PAW DFT in VASP 6.6.1, with the potentials In_d, Ga_d_GW, Zn, O and H, at 450 eV, in a periodic amorphous cell of about 72 metal atoms, made self-consistent at the one k-point (¼, ¼, ¼). Each run begins with a rough one in PBEsol, which in a charged cell gives a BRMIX warning, as it starts from neutral atoms. Every run is a single point at a structure that r²SCAN relaxed in our DFT code, in a cell that a learned potential had quenched. A defect's structure is a minimum from a search about one site. It needn't be the lowest there, nor its charge the stable one. The cell has one defect for about 100 O, and a uniform background cancels any charge. Its O are matched to the perfect film's by the least movement, which also names any vacant site, and a distance from the defect is from the nearest of that site and its H. r²SCAN and LAK are meta-GGAs, and HSE06 is a screened hybrid. A shift is a core electron's binding energy, as XPS sees it, less its element's mean in the perfect cell. An initial-state shift has no hole, and is that of the depth of r²SCAN's 1s level, for the metals too. A shift with the hole comes from the cost in total energy of taking an electron from one atom's O 1s, In 3d, Ga 2p or Zn 2p shell and out of the cell, while the valence electrons relax, without spin, and the atoms and the other core electrons are held. That cost less the 1s level's depth is set against its mean over eight O, or two atoms of that metal, drawn at random from the perfect cell, and the difference is added to the initial-state shift. A defect's cell is aligned with the perfect one on the levels of the half of the atoms that lie furthest from the defect. The atoms described are any hydroxyl's O, the nearest metal to any H on metal and, where electrons are trapped, the nearby metal or pair of metals whose spheres gain most s electrons in r²SCAN. Beside an H, those must also match the metals that hold the electrons in our DFT code. If that leaves no O or no metal, the most changed one is added, which is that within 4 Å whose 1s level the defect moves most, up or down. In, Ga and Zn count as bonded to O within 2.65, 2.35 and 2.5 Å, and to H within 2.45, 2.2 and 2.25, and H to O within 1.3.", "film's_making": "The film is modelled by 7 cubic, periodic and stoichiometric cells of 177 atoms, with no surface and no hydrogen of their own. A learned potential cooled each from a melt, at 30 K/ps from 1,900 to 700 K, at no pressure. Most compositions were cooled more slowly, but those like this one then tend to crystallise. 1 more of this film's cells was dropped for beginning to crystallise. r²SCAN relaxed the cells to zero pressure, though a cube keeps a shear stress of about 1 GPa, and aged them: it put a vacancy (neutral, and +2) or a proton at each O, or a hydride beside each metal atom, relaxed, undid that and relaxed again, and kept any form that was over 0.04 eV lower with no O–O or metal–metal bond. A wider search can still find lower ones. A sputtered or ALD film isn't made so, and its structure may differ.", "known_errors": "An initial-state shift can have the wrong sign beside a defect: in our first 450 or so defects, r²SCAN's hole added 0.4 to 1.0 eV at a hydroxyl, and took 0.3 to 1.0 eV from a metal with trapped electrons, 0.2 ± 0.1 from a hydride's metal and 0.1 ± 0.2 from an O beside a vacancy. Beside a charged defect that was alone, with no free carriers, the shifts would be roughly 0.2 eV higher for each positive charge and lower for each negative one, which can be 100% of them, and that isn't added. The few drawn atoms leave the zero of the shifts with a hole unsure by about 0.04 eV, or 8% of a shift of 0.5 eV. In five defects' cells, a cutoff of 600 eV or four k-points moved r²SCAN's shifts by at most 0.01 eV, or 2% of their mean size. Between gases, such shifts were within about 5% of those of PySCF with all electrons, though each metal had only two or three gases. No larger cell was tried, and no second code has repeated a film.", "lab_check": "Against hydroxyls' measured O 1s shifts in eight crystalline hydroxides and oxyhydroxides, r²SCAN's were 14% (0.16 eV) off on average, mostly too small, which passes our bar of 25%. LAK's and HSE06's were 12% off. In amorphous InGaZnO₄, ZnGa₂O₄ and ZnAl₂O₄, seven separations of O 1s from a metal's line, less the same in that metal's own oxide, were 92% (0.23 eV) off in r²SCAN, which misses that bar, though the sources themselves scatter by 0.1 to 0.3 eV. The shifts of metal–metal bonds in GaSe and InSe had the right sign and were 33% too small, but are too few for a test. No shift at a vacancy or a hydride was checked.", "series": "XPS shifts: oxygen vacancies in amorphous In–Ga–Zn oxide (In:Ga:Zn = 10:1:1)", "cell": {"name": "cell 4, site 117", "atoms_with_no_defect": "In60 Ga6 Zn6 O105", "side_Å": 13.36, "film's_density_g/cm³": 6.57}, "charge": "0", "metals_about_the_vacant_site_in_the_perfect_film": "In3", "atoms_within_4_Å_of_the_defect_or_described_below,_by_their_numbers_in_this_cell,_xyz_in_Å": "the vacant site: 0.00 0.00 0.00; In 59: -0.83 0.91 0.74; In 51: 1.07 -1.39 1.13; In 33: 1.38 0.82 -1.57; O 89: 2.08 -1.05 -0.80; O 173: -2.09 1.47 -0.84; O 103: 2.14 2.01 -0.05; O 79: -0.10 0.44 -2.91; O 93: 0.17 -2.95 -0.51; O 112: -2.39 0.44 2.06; In 44: -2.10 0.10 -2.39; O 98: -0.61 -2.01 2.40; O 156: -0.21 2.83 1.52; O 150: -2.50 -1.71 -1.58; In 10: 1.19 -2.53 -2.27; O 154: 2.71 -0.58 2.45; Ga 61: -1.99 -1.06 3.06; Ga 65: 1.52 3.36 1.07", "about_this_form": ["In r²SCAN this form's highest filled level lies 0.3 to 0.7 eV under the conduction edge. "], "atoms": [{"line": "O 1s of atom 156", "is": "the most changed O within 4 Å", "neighbours_(and_how_many_O_each_metal_has)": "Ga at 1.86 Å (4 O), In at 2.06 Å (5 O), In at 2.17 Å (3 O)", "from_the_defect_Å": 3.22, "in_the_perfect_film": "Ga at 1.88 Å (4 O), In at 2.06 Å (4 O), In at 2.07 Å (5 O)", "moved_from_there_Å": 0.16, "initial-state_shift_in_r²SCAN_eV": 0.43, "of_which_the_change_from_the_perfect_film_eV": -0.42, "shift_with_the_hole_eV": {"r²SCAN": 0.53, "LAK": 0.52, "HSE06": 0.55}}, {"line": "In 3d of atom 59", "is": "a metal with a share of the trapped electrons", "neighbours": "O at 2.09, 2.10 and 2.17 Å; nearest metal In at 3.01 Å", "from_the_defect_Å": 1.44, "in_the_perfect_film": "O at 2.01, 2.03, 2.04 and 2.06 Å; nearest metal In at 3.39 Å", "moved_from_there_Å": 0.64, "s_electrons_gained_in_r²SCAN": 0.14, "initial-state_shift_in_r²SCAN_eV": 0.33, "of_which_the_change_from_the_perfect_film_eV": 0.22, "shift_with_the_hole_eV": {"r²SCAN": -0.25, "LAK": -0.28, "HSE06": -0.28}}, {"line": "In 3d of atom 51", "is": "a metal with a share of the trapped electrons", "neighbours": "O at 2.16, 2.19, 2.22, 2.25 and 2.43 Å; nearest metal In at 3.01 Å", "from_the_defect_Å": 2.09, "in_the_perfect_film": "O at 2.12, 2.16, 2.16, 2.21, 2.25 and 2.40 Å; nearest metal In at 3.33 Å", "moved_from_there_Å": 0.11, "s_electrons_gained_in_r²SCAN": 0.05, "initial-state_shift_in_r²SCAN_eV": 0.4, "of_which_the_change_from_the_perfect_film_eV": 0.45, "shift_with_the_hole_eV": {"r²SCAN": -0.07, "LAK": -0.09, "HSE06": -0.1}}], "other_atoms_within_4_Å": {"columns": "the atom (and its neighbours), its distance from the defect in Å, its initial-state shift in r²SCAN, and the change in that from the perfect film, in eV", "rows": ["In 33 (4 O, was 5 O) 2.25 0.47 0.65", "O 89 (In3Zn) 2.46 0.38 0.32", "O 173 (In3) 2.69 0.04 -0.21", "O 103 (In2Ga) 2.94 0.26 0.22", "O 79 (In3) 2.95 0.24 0.23", "O 93 (In4) 3.00 0.09 0.04", "O 112 (In2Ga) 3.18 -0.09 -0.24", "In 44 (5 O, was 4 O) 3.19 -0.23 -0.15", "O 98 (In2Ga) 3.19 -0.07 0.03", "O 150 (In2Zn) 3.42 -0.63 -0.13", "In 10 (5 O) 3.60 0.17 0.09", "O 154 (In3) 3.69 0.05 0.04", "Ga 61 (4 O) 3.80 -0.24 -0.05", "Ga 65 (4 O) 3.84 0.25 -0.05"]}, "initial-state_shifts_in_r²SCAN_of_the_cell's_104_O": {"mean_change_from_the_perfect_film_of_the_10_within_4_Å_eV": -0.01, "greatest_eV": {"here": 0.62, "at_the_same_sites_in_the_perfect_film": 0.85}, "number_over_+0.8_eV": {"here": 0, "at_the_same_sites_in_the_perfect_film": 1}}, "mean_seconds_for_one_hole_on_16_vCPUs,_with_the_last_two_starting_from_r²SCAN's_orbitals": {"the start in PBEsol": 268, "r²SCAN": 481, "LAK": 545, "HSE06": 2702}, "run_times": ["r²SCAN ground state, with core levels and field gradients, in VASP, 2 runs (176 to 177 atoms): 661 to 740 s each on 16 vCPUs (Intel Xeon).", "single points with a core hole in r²SCAN, then LAK, then HSE06, in VASP, 3 runs (176 atoms): 3,637 to 4,375 s each on 16 vCPUs (AMD EPYC, Intel Xeon).", "LAK ground state, with core levels and field gradients, in VASP (176 atoms): 672 s on 16 vCPUs (Intel Xeon).", "HSE06 ground state, with core levels and field gradients, in VASP (176 atoms): 3,134 s on 16 vCPUs (AMD EPYC)."]}